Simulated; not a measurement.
{"material": "amorphous Si₅₅Al₃₄Mg₁₁ oxide", "family": "silicate glasses and oxynitrides", "design": {"base": "Si", "second": "Al", "second_percent": 34, "third": "Mg", "third_percent": 11, "fourth": null, "fourth_percent": 0, "nitrogen": 0}, "nominal_atomic_percent": {"Al": 12.5, "Mg": 4.04, "O": 63.24, "Si": 20.22}, "method": "One cell of this glass, which learned potentials quenched from the melt and DFT then relaxed. One cell's values scatter about the glass's. Springs kept the hot anions from pairing. So fast a quench leaves more disorder than a real glass has, and the composition may really crystallise or unmix. VASP then calculated the cells in r²SCAN+rVV10 at one k-point, without spin. A cell counts as relaxed if no force is over 0.15 eV/Å. A learned potential proposes how the ions follow a strain or a field, and directions in which it slides are pinned. That can leave one cell's modulus a fifth too high. The moduli are Voigt's averages, an upper bound. Neighbours are counted within 1.32 times the cation's usual distance to its three nearest anions, and their means are over the cations. The mean bond length averages each kind of bond's median. The formation energy is from the elements' crystals and molecules, whose runs had their own cutoff and k-meshes, with no correction. The electrons' responses are plain r²SCAN's. The spectrum is of independent electrons on a finer mesh, with the empty bands raised by HSE06's shift. Tauc's line is fitted where α is 30,000 to 200,000 per cm, and no gap is given where it ends well below the cells' lowest transitions. The index is at 633 nm, from ε∞ in a finite field, with that spectrum's dispersion.", "check_against_measurements": {"summary": "Against measurements on dense films and bulk glasses of oxides and oxynitrides, this method's mean error, and its root-mean-square error in a change, were: density 1% low and 5% (45 cases); Young's modulus 18% low and 21% (29 cases); index 1% high and 3% (34 cases); dielectric constant κ 3% low and 37% (76 cases); Tauc gap 13% low and 23% (31 cases, and 1 with no value). Over amorphous materials of all sorts, they were 1% high and 2% for 50 bond lengths, and 1% high and 13% for 53 coordination numbers. No formation energy or thermal conductivity was compared.", "properties": {"density": {"bar": "met", "least_change_taken_as_resolved": "12%"}, "Young's modulus": {"bar": "missed, with an error in a change of 21% (23% among films), against a bar of 11% and 64% for predicting no change", "least_change_taken_as_resolved": "26%"}, "refractive index": {"bar": "missed, with an error in a change of 4.1% among films, against a bar of 3.5% and 19% for predicting no change", "least_change_taken_as_resolved": "7%"}, "dielectric constant κ": {"bar": "missed, with an error in a change of 37% (45% among films), against a bar of 15% and 90% for predicting no change", "least_change_taken_as_resolved": "57%"}, "Tauc gap": {"bar": "missed, with an error in a change of 23%, against a bar of 9% and 39% for predicting no change", "least_change_taken_as_resolved": "26%"}, "mean bond length": {"bar": "missed, with an error in a change of 2.7% among films, against a bar of 2% and 22% for predicting no change", "least_change_taken_as_resolved": "4%"}, "mean coordination number": {"bar": "missed, with an error in a change of 13% (15% among films), against a bar of 10% and 69% for predicting no change", "least_change_taken_as_resolved": "17%"}}}, "atoms_in_the_cell": {"Al": 14, "Mg": 4, "O": 65, "Si": 20}, "density_g_per_cm3": 2.546, "youngs_modulus_gpa": 87.644, "mean_coordination": 4.211, "mean_bond_length_angstrom": 1.737, "formation_energy_ev_per_atom": -3.034, "static_dielectric_constant": 5.561, "refractive_index": 1.541, "tauc_gap_ev": 6.287, "bulk_modulus_gpa": 66.733, "shear_modulus_gpa": 34.206, "electronic_dielectric_constant": 2.347, "hse06_gap_between_levels_at_gamma_ev": 5.462, "failures": [], "structure_from_the_learned_potential": {"cubic_cell_side_angstrom": 11.079, "positions_angstrom": {"Al": [[9.776, 2.506, 7.686], [5.921, 6.038, 4.69], [5.812, 11.034, 5.415], [5.439, 4.134, 8.577], [2.827, 0.674, 4.24], [2.691, 4.681, 7.811], [10.231, 7.77, 3.269], [2.157, 2.977, 2.545], [6.457, 1.055, 1.651], [1.229, 2.744, 5.86], [3.44, 0.309, 1.0], [8.608, 0.709, 10.164], [4.945, 9.842, 3.102], [0.37, 0.902, 0.931]], "Mg": [[7.991, 5.541, 2.953], [7.169, 1.713, 7.246], [9.221, 10.356, 1.42], [1.861, 9.589, 10.477]], "O": [[0.077, 6.921, 2.088], [1.774, 4.35, 9.262], [7.386, 0.807, 5.262], [8.694, 1.29, 8.534], [2.431, 8.306, 5.718], [6.087, 2.573, 2.329], [0.182, 8.883, 4.034], [10.766, 4.682, 11.031], [6.957, 4.896, 8.383], [4.969, 3.187, 4.717], [7.59, 6.256, 1.278], [3.687, 3.773, 2.573], [10.347, 4.353, 5.193], [10.296, 3.767, 8.717], [5.086, 11.021, 1.814], [10.995, 1.956, 6.607], [6.437, 8.602, 1.815], [0.085, 6.305, 9.101], [9.529, 6.508, 4.265], [8.835, 8.757, 2.717], [4.923, 8.144, 8.396], [2.881, 1.922, 5.579], [1.387, 4.748, 2.062], [2.666, 6.607, 7.616], [0.246, 8.69, 10.499], [9.177, 2.297, 4.015], [5.302, 10.841, 9.085], [9.052, 5.834, 6.869], [9.861, 0.999, 0.237], [6.905, 1.035, 10.93], [6.793, 5.106, 5.818], [1.8, 4.23, 6.439], [7.088, 7.172, 3.997], [4.416, 6.685, 5.144], [2.75, 1.241, 2.536], [10.986, 10.891, 2.275], [0.866, 8.494, 7.956], [7.188, 7.856, 10.368], [7.923, 0.479, 2.547], [4.301, 5.473, 8.966], [5.329, 1.393, 6.528], [1.286, 0.065, 4.594], [8.322, 3.244, 6.869], [2.155, 6.566, 3.802], [5.465, 9.827, 6.573], [5.035, 7.075, 0.422], [8.564, 10.038, 10.571], [0.756, 2.605, 1.347], [0.864, 2.858, 3.979], [6.492, 9.717, 4.02], [1.797, 0.265, 0.184], [9.4, 8.156, 8.826], [3.813, 8.575, 3.374], [0.352, 6.667, 6.129], [3.01, 7.703, 9.974], [3.432, 9.428, 0.651], [7.284, 9.43, 8.333], [2.597, 6.937, 1.267], [4.394, 11.039, 4.349], [4.27, 1.357, 10.918], [9.972, 4.142, 2.518], [9.671, 10.885, 4.483], [4.214, 3.656, 7.288], [6.03, 4.981, 3.257], [5.839, 2.45, 9.026]], "Si": [[0.222, 4.732, 9.459], [7.293, 8.546, 3.222], [10.106, 5.894, 5.657], [10.951, 7.896, 9.185], [5.503, 1.152, 9.946], [10.357, 3.355, 3.949], [7.798, 4.794, 7.018], [6.624, 7.342, 0.703], [0.05, 4.099, 1.344], [5.173, 3.604, 3.144], [8.152, 8.835, 9.551], [8.496, 0.825, 4.085], [3.843, 7.02, 8.754], [0.049, 10.459, 3.879], [5.695, 9.565, 8.1], [4.346, 2.57, 6.046], [3.249, 7.566, 4.494], [1.504, 7.56, 6.797], [3.619, 7.829, 0.446], [1.558, 6.389, 2.33]]}}, "structure_relaxed_by_dft": {"cubic_cell_side_angstrom": 11.064, "positions_angstrom": {"Al": [[9.756, 2.5, 7.668], [5.908, 6.034, 4.69], [5.802, 11.001, 5.39], [5.436, 4.127, 8.571], [2.826, 0.677, 4.229], [2.697, 4.673, 7.811], [10.21, 7.753, 3.252], [2.152, 2.976, 2.541], [6.46, 1.051, 1.644], [1.235, 2.747, 5.856], [3.434, 0.324, 0.991], [8.593, 0.719, 10.149], [4.943, 9.819, 3.071], [0.376, 0.901, 0.927]], "Mg": [[7.976, 5.535, 2.963], [7.16, 1.691, 7.221], [9.22, 10.334, 1.396], [1.86, 9.591, 10.436]], "O": [[0.06, 6.894, 2.072], [1.781, 4.327, 9.264], [7.372, 0.802, 5.248], [8.685, 1.281, 8.512], [2.427, 8.307, 5.715], [6.09, 2.566, 2.329], [0.191, 8.856, 4.012], [10.749, 4.668, 11.014], [6.948, 4.904, 8.384], [4.991, 3.18, 4.719], [7.579, 6.263, 1.289], [3.683, 3.766, 2.586], [10.327, 4.351, 5.189], [10.283, 3.76, 8.698], [5.086, 11.012, 1.795], [10.982, 1.955, 6.594], [6.405, 8.599, 1.827], [0.107, 6.295, 9.091], [9.51, 6.503, 4.261], [8.821, 8.744, 2.7], [4.922, 8.126, 8.393], [2.878, 1.93, 5.561], [1.389, 4.737, 2.062], [2.657, 6.599, 7.611], [0.244, 8.678, 10.511], [9.169, 2.285, 4.006], [5.296, 10.821, 9.076], [9.047, 5.828, 6.877], [9.852, 0.997, 0.234], [6.898, 1.039, 10.911], [6.794, 5.109, 5.809], [1.797, 4.233, 6.441], [7.07, 7.17, 4.001], [4.395, 6.657, 5.148], [2.742, 1.239, 2.524], [10.973, 10.876, 2.27], [0.869, 8.493, 7.963], [7.163, 7.866, 10.36], [7.921, 0.466, 2.536], [4.287, 5.458, 8.956], [5.317, 1.373, 6.515], [1.291, 0.059, 4.588], [8.303, 3.24, 6.859], [2.137, 6.557, 3.803], [5.444, 9.806, 6.557], [5.017, 7.063, 0.425], [8.55, 10.033, 10.546], [0.748, 2.598, 1.356], [0.871, 2.863, 3.979], [6.483, 9.716, 4.019], [1.799, 0.277, 0.168], [9.387, 8.129, 8.823], [3.812, 8.552, 3.366], [0.35, 6.67, 6.127], [2.998, 7.705, 9.96], [3.422, 9.425, 0.661], [7.28, 9.417, 8.304], [2.585, 6.921, 1.263], [4.388, 11.021, 4.321], [4.258, 1.375, 10.892], [9.956, 4.139, 2.52], [9.659, 10.854, 4.481], [4.216, 3.652, 7.278], [6.021, 4.981, 3.256], [5.838, 2.443, 8.998]], "Si": [[0.227, 4.721, 9.448], [7.284, 8.541, 3.226], [10.091, 5.893, 5.656], [10.941, 7.885, 9.189], [5.495, 1.154, 9.929], [10.345, 3.349, 3.949], [7.788, 4.793, 7.016], [6.603, 7.343, 0.709], [0.045, 4.093, 1.347], [5.175, 3.597, 3.144], [8.139, 8.826, 9.532], [8.488, 0.812, 4.074], [3.834, 7.009, 8.746], [0.055, 10.435, 3.87], [5.688, 9.547, 8.083], [4.346, 2.561, 6.037], [3.239, 7.554, 4.494], [1.502, 7.559, 6.797], [3.602, 7.825, 0.451], [1.547, 6.376, 2.327]]}}, "run_times": ["melt and quench on the learned potential PET-MAD-S 1.6 (with VASP's single points, to correct its pressure), 6 runs (98 to 103 atoms): 3,724 to 5,582 s each on 4 vCPUs (AMD EPYC, Intel Xeon).", "r²SCAN+rVV10 relaxation in VASP, 6 runs (98 to 103 atoms): 219 to 422 s each on 16 vCPUs (AMD EPYC, Intel Xeon).", "r²SCAN response to a field in VASP, 4 runs (98 to 103 atoms): 1,056 to 1,405 s each on 16 vCPUs (AMD EPYC).", "r²SCAN+rVV10 force constants in VASP, 4 runs (98 to 103 atoms): 372 to 753 s each on 16 vCPUs (AMD EPYC, Intel Xeon).", "r²SCAN+rVV10 elastic constants in VASP, 6 runs (98 to 103 atoms): 585 to 1,108 s each on 16 vCPUs (AMD EPYC, Intel Xeon).", "HSE06 levels in VASP, 4 runs (98 to 103 atoms): 135 to 177 s each on 16 vCPUs (AMD EPYC).", "r²SCAN optical spectrum in VASP, 4 runs (98 to 103 atoms): 294 to 522 s each on 16 vCPUs (AMD EPYC, Intel Xeon).", "r²SCAN response to a field in VASP (again, by damped steps, as the Born charges had missed their sum rule) (98 atoms): 873 s on 16 vCPUs (Intel Xeon)."]}